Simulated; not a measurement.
{"formula": "Ag2TeSeS2", "space_group": "Cc", "property": "lattice thermal conductivity", "of": {"temperature_K": 300}, "method": {"name": "the phonons' Boltzmann equation with three-phonon, four-phonon and isotope scattering, and wave-like tunnelling between branches, on forces from r²SCAN+rVV10", "program": "The DFT code, phono3py 4.13 and FourPhonon 1.3, with our own scripts for the force constants", "known_error": "In our tests near 300 K, some in PBEsol, crystals that were too anharmonic for this method or had imaginary modes came out at 0.3 to 4 times the measured value."}, "notes": ["Se and S are ordered here on sites with like surroundings, over which a real sample may mix them at random. The conductivity is the ordered model's. Scattering by disorder is left out, so the disordered alloy's may be several times lower, above all where it mixes unlike masses.", "An element's sites are numbered in the order in which the structure lists them.", "Wavevectors q are in the reciprocal axes of the conventional cell.", "The values leave out spin–orbit coupling.", "The remaining notes are on the crystal's structure and ground state.", "r²SCAN+rVV10 puts Cu's and Ag's filled d levels too high, so such a compound's gap is typically 0.6 to 1.1 eV too narrow, and can close."], "caution": "Some of these results are doubtful; see the notes after them.", "structure": {"cell": {"a": 6.914, "b": 11.698, "c": 7.615, "beta": 113.77}, "sites": [["Ag", "4a", 0, 0.0663, 0], ["Ag", "4a", 0.0066, 0.2803, 0.4953], ["Te", "4a", 0.0223, 0.4003, 0.9991], ["Se", "4a", 0.2694, 0.116, 0.6681], ["S", "4a", 0.2272, 0.2358, 0.1386], ["S", "4a", 0.2601, 0.4576, 0.698]], "relaxed_in": "r²SCAN+rVV10", "starting_structure": "a calculated one from the Open Quantum Materials Database"}, "values": {"conductivity_W_per_m_K": null}, "ground_state": {"method": "r²SCAN+rVV10", "program": "dft", "energy_above_hull_meV_per_atom": 4, "magnetic_order": "none"}, "notes_on_the_results": {"notes": ["The conductivity isn't settled, since at 300 K the calculated widths of its phonons are on average 11.1% of their frequencies, and we trust this perturbation theory only up to 8%. The fitted force constants give no imaginary phonon.", "The solution itself came to 0.38 W/(m K), as a mean over directions. That and the figures below may be far off, and count as no values. In our tests, crystals that were too anharmonic mostly came out at 0.4 to 0.9 times their measured conductivities, but CuI at 4 times. The force constants were fitted to the forces in 142 randomly displaced supercells, with Born charges found by perturbation theory with r²SCAN.", "By direction, the solution came to 0.40 W/(m K) along a, 0.40 along b and 0.31 along c, and its principal values are 0.31, 0.40 and 0.43. The lowest lies 6° from c.", "The heat capacity is 1.68 MJ/(m³ K). In displacements as large as classical thermal motion's, the cubic forces are 25% of the harmonic ones. The strongest bonds set that figure, which says little of a loosely held atom. Over all the modes, most of which carry little heat, the phonons' widths are on average 11.1% of their frequencies. Four-phonon collisions make 31% of the scattering of those that carry the heat.", "Half of the heat is carried by phonons below 17 cm⁻¹, and nine tenths below 76, in a spectrum that reaches 352 and whose widest gap runs from 243 to 301. Half is carried by free paths of over 12 nm, in modes that hold 0.29% of the heat capacity. Half is carried by phonons that are faster than 1.3 km/s, and half by those that live longer than 10 ps. These medians follow whichever modes still carry the heat, so more scattering can raise them.", "By frequency, in steps of 20 cm⁻¹ from zero, the shares of the heat are 63, 21, 4, 2, 2, 2 and 0%, with 5% above 140. By branch, counted from the lowest at each wavevector, the first 6 carry 32, 31, 20, 1, 1 and 1%, and the other 30 together 15%.", "These are the 8 modes with the largest shares of the heat on this mesh of 810 wavevectors, each with its number of equivalent wavevectors, its frequency, speed and lifetime, and their joint share: branch 3 at q = (0, 0, 1/9), ×2, 14 cm⁻¹, 2.6 km/s, 21 ps, 4.1%; branch 3 at q = (1/9, 0, 0), ×2, 17 cm⁻¹, 2.6 km/s, 15 ps, 3.3%; branch 3 at q = (0, 1/5, 0), ×2, 19 cm⁻¹, 3.0 km/s, 11 ps, 3.3%; branch 1 at q = (1/9, 0, 0), ×2, 9 cm⁻¹, 1.5 km/s, 39 ps, 2.8%; branch 2 at q = (1/9, 1/5, 0), ×4, 12 cm⁻¹, 1.4 km/s, 22 ps, 2.6%; branch 2 at q = (0, 1/5, 1/9), ×4, 12 cm⁻¹, 1.4 km/s, 22 ps, 2.5%; branch 1 at q = (0, 1/5, 0), ×2, 6 cm⁻¹, 1.1 km/s, 55 ps, 2.5%; branch 3 at q = (1/9, 0, −1/9), ×2, 17 cm⁻¹, 2.5 km/s, 12 ps, 2.4%. The modes nearest Γ also stand for the longer waves that the mesh misses, so their shares, and those of the lowest frequencies, depend on the mesh. The four-phonon rates are sampled at random, so the lifetime and share of a mode that is scattered mostly that way can be far off.", "It would be 29% higher without four-phonon scattering, the same with one isotope of each element, and the same by relaxation times, which treat every collision as resisting the flow. Tunnelling between modes gives 47% of it, or 0.18 W/(m K), which is left out of the shares of the heat above. Our own correction for the longest sound waves, which phono3py's mesh samples poorly, gives 10% of the conductivity. In grains of 100 nm, whose walls scatter every phonon, it is 0.35 W/(m K), or 92% as much. That includes 0.18 W/(m K) of tunnelling, which was calculated again with the walls' scattering added to the modes' widths. Of the heat in those grains, tunnelling aside, half is carried below 19 cm⁻¹ and nine tenths below 92, and the lowest three branches carry 78%. With tunnelling, the conductivity within such a grain is 0.36 W/(m K) along a, 0.37 along b and 0.29 along c. Tunnelling isn't calculated again for the mean values without four-phonon scattering and with one isotope of each element, but is held at 0.18 W/(m K).", "By the fitted force constants, the lowest optical mode at Γ is 32 cm⁻¹, with 81% of its kinetic energy on Ag (47% on Ag2 and 34% on Ag1); and the lowest mode of the waves that double the cell, at q = (0, 0, 1/2), is 20 cm⁻¹, with 62% of its kinetic energy on Ag (35% on Ag2 and 27% on Ag1), 18% on Te and 12% on S. Under 40 cm⁻¹ the fit can be off by tens of cm⁻¹, and can hide a weak instability. A mode can be low because its atoms are heavy, so these shares needn't show which atom is held most loosely.", "At 300 K its phonons are strongly damped. Heat then also shifts their frequencies, which is left out, and can change the value by a third or more.", "A separate calculation of its harmonic spectrum, by frozen waves, found no imaginary mode at its own wavevectors."]}, "run_times": {"this_property": ["Drawing of randomly displaced supercells: 2 s on 4 vCPUs (AMD EPYC).", "r²SCAN+rVV10 single point, 146 runs: from 8 s (36 atoms, 6 k-points) to 37 s (60 atoms, 12 k-points) on 16 vCPUs, summing to 39 min.", "r²SCAN DFPT permittivity and Born charges with their ground state (12 atoms, 100 k-points, further k-points of its own for the field's response): 94 s on 16 vCPUs (AMD EPYC).", "phono3py and FourPhonon, phonon Boltzmann transport with three-phonon scattering and randomly sampled four-phonon processes, after a fit of force constants to given forces (12 atoms, 810 three-phonon q-points): 11 min on 16 vCPUs (AMD EPYC).", "Together these used 14 vCPU-hours."]}}